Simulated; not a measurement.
{"formula": "SrCu2Au10", "space_group": "Fmmm", "property": "optical response and colour of a metal", "method": {"name": "r²SCAN", "program": "dft", "known_error": "In our tests on 21 metals, its reflectance near 633 nm missed the measured one by 4 percentage points in the median, but by 19 to 28 in copper, TiN and AuAl₂, and in an earlier test by 38 in VN."}, "notes": ["The spectrum is that of independent particles, without local fields or spin–orbit coupling. The free electrons' damping isn't calculated, but taken as 0.1 eV. The transitions between bands are smeared by 0.1 eV, and their lifetimes, which would smooth peaks and dips, are left out.", "A reflectance is a flat surface's at normal incidence, and the colour is that of its mirror reflection in daylight. They and ε are means over polarisations. The film is free-standing and has that mean ε, and the sunlight is AM1.5G. The sphere is far smaller than the wavelength, and a value for a range is a mean over photon energy.", "r²SCAN puts the filled d bands of Au too high, so any transitions from them begin too low, in a true metal by some tenths of an eV.", "The lowest plasmon is taken as the first energy at which ε₁ rises through zero with an ε₂ under 2, or under 5 if that zero is sharp."], "structure": {"cell": {"a": 5.433, "b": 13.206, "c": 13.239}, "sites": [["Sr", "4a", 0, 0, 0], ["Cu", "8d", 0.25, 0, 0.25], ["Au", "8e", 0.25, 0.25, 0], ["Au", "16m", 0, 0.1057, 0.3852], ["Au", "16m", 0, 0.1651, 0.179]], "relaxed_in": "r²SCAN", "starting_structure": "a calculated one from the Alexandria database"}, "values": {"unscreened_plasma_energy_of_free_electrons_eV": 5.11, "least_unscreened_plasma_energy_over_polarisations_eV": 4.94, "polarisation_of_plasmon_and_onset": "none, as they are those of the mean ε", "lowest_plasmon_eV": null, "interband_onset_eV": null, "reflectance_percent": {"450 nm": 49, "550 nm": 59, "633 nm": 69, "650 nm": 71}, "permittivity_at_633_nm": {"ε1": -10, "ε2": 9.9}, "interband_ε2": {"0.5 eV": 108, "0.75 eV": 59, "1 eV": 46, "1.25 eV": 29, "1.5 eV": 18, "2 eV": 9.5, "3 eV": 8.3, "5 eV": 4.8}, "plasmonic_quality_−ε1/ε2_at_633_nm": 1.0, "colour_CIELAB": {"L*": 82, "a*": 3, "b*": 10, "C*": 11}, "sunlight_absorbed_by_an_opaque_piece_percent": 30, "daylight_through_a_10_nm_film_percent": 39, "width_of_hyperbolic_range_eV": 0.0, "absorption_of_a_small_sphere_in_water_um2_per_um3": {"400 to 700 nm": 27, "700 to 1350 nm": 3.2}, "mean_interband_ε2_from_800_to_2500_nm": 47}, "ground_state": {"method": "r²SCAN", "program": "dft", "energy_above_hull_meV_per_atom": 14, "magnetic_order": "none"}, "notes_on_the_results": {"notes": ["The free electrons' plasma energy is 5.11 eV (4.9 along a, 5.0 along b and 5.4 along c). The mean ε₁ first rises through zero at 6.55 eV, but with an ε₂ of 3.2 that is too damped to count as a plasmon. With such a loss a zero counts only if its width is under a fifth of its energy, and this one's width is more than that energy. The mean ε has no plasmon up to 22 eV.", "The mean ε₂ of the transitions between bands is already over 1 at 0.3 eV, the lowest energy that is looked at, so no onset is given.", "At 633 nm, depending on the polarisation, it reflects 64% along a, 70% along b and 72% along c, a contrast of 8 points.", "The absorption of a small sphere of it in water has no strong, clear peak between 0.5 and 5 eV, but rises to 93 μm² per μm³ by 5 eV. The sphere's plasmon needs ε₁ near −3.5 and a small ε₂.", "From 6.28 eV to 6.64 eV, ε₁ is negative for one polarisation and positive for another. But to count as hyperbolic it has to be larger in size than ε₂ in both, and no such range is 0.05 eV wide. Within that stretch it comes nearest at 6.50 eV, where ε is −0.12 + 3.0i along a, −0.10 + 3.4i along b and 0.12 + 3.1i along c."]}, "run_times": {"this_property": ["r²SCAN single point with independent-particle optics (13 atoms, 256 k-points, 128-point k-mesh for the optics, 195 bands, k·p interpolation between the k-points): 3.6 min on 4 vCPUs (Intel Xeon)."]}}